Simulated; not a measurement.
{"formula": "FePd8Pt2", "space_group": "C2/m", "property": "magnetic ground state among collinear orders", "method": {"name": "r²SCAN", "program": "dft", "known_error": "On metals of V to Ni other than oxides and halides in our tests, it told rightly whether a magnet has a net moment or is an antiferromagnet in 82 of 96, made strong magnets' net moments 14% too large on average, and gave moments to 13 of 22 that have no magnetic order. Its competing phases and elements may have used any of our builds. Put on one zero, their energies agreed within 0.13 meV per atom in nine of ten, but about one magnetic run in fifty ended in another state."}, "notes": ["The moments are spins alone, and a site's is that within a sphere whose radius is about 0.4 of its atom's shortest bond.", "A label such as Pd1 counts that element's sites, in the structure's order.", "The values with spin–orbit coupling rest on a further run, with no atom moved and the spins started along c. All the others leave it out.", "Moments that are too large can reverse the polarisation's sign, as they do in iron.", "r²SCAN puts the magnetic metals Cr, Fe and Co too low in energy beside many of their compounds, so one that has been made can seem unstable, most of all where that element is among its competing phases.", "In our tests r²SCAN made most magnetic metals' net moments too large, a few by over half. A weak moment can be several times too large, and even a large one may not be real."], "caution": "Some of these results are doubtful; see the notes after them.", "structure": {"cell": {"a": 14.072, "b": 3.894, "c": 6.142, "beta": 104.85}, "sites": [["Fe", "2a", 0, 0, 0], ["Pd", "4i", 0.0891, 0, 0.4436], ["Pd", "4i", 0.1799, 0, 0.9083], ["Pd", "4i", 0.367, 0, 0.8252], ["Pd", "4i", 0.4557, 0, 0.2683], ["Pt", "4i", 0.2749, 0, 0.3675]], "relaxed_in": "r²SCAN", "starting_structure": "a calculated one from the Alexandria database"}, "values": {"magnetic_order": "ferromagnetic", "kind_of_order_is_decided_in_this_method": true, "net_moment_μB_per_formula_unit": 6.64, "magnetisation_T": 0.48, "site_moments_μB": {"Fe": 3.61, "Pd1": 0.33, "Pd2": 0.29, "Pd3": 0.32, "Pd4": 0.38, "Pt": 0.31}, "spin_polarisation_at_fermi_level_percent": -47, "with_spin_orbit": {"sizes_of_spin_moments_μB": {"Fe": 3.61, "Pd": 0.3, "Pt": 0.26}, "net_spin_moment_μB_per_formula_unit": 6.29}, "without_it_on_the_same_k_points": {"sizes_of_spin_moments_μB": {"Fe": 3.61, "Pd": 0.33, "Pt": 0.31}, "net_spin_moment_μB_per_formula_unit": 6.65}, "list_of_orders": [{"order": "parallel spins", "energy_meV_per_magnetic_atom": 0}, {"order": "spins opposed in none of the Fe–Fe pairs at 3.89 Å, none at 6.14 Å and half at 7.31 Å", "energy_meV_per_magnetic_atom": 28}, {"order": "spins opposed in none of the Fe–Fe pairs at 3.89 Å, none at 6.14 Å and all at 7.31 Å", "energy_meV_per_magnetic_atom": 52}, {"order": "spins opposed in none of the Fe–Fe pairs at 3.89 Å, all at 6.14 Å and none at 7.31 Å", "energy_meV_per_magnetic_atom": 79}, {"order": "spins opposed in all of the Fe–Fe pairs at 3.89 Å, none at 6.14 Å and half at 7.31 Å", "energy_meV_per_magnetic_atom": 123}]}, "ground_state": {"method": "r²SCAN", "program": "dft", "energy_above_hull_meV_per_atom": 18}, "notes_on_the_results": {"notes": ["By their coarse meshes of k-points, the list's energies can be several meV off.", "The polarisation is averaged over about 0.1 eV, and is negative since it favours the minority spin.", "This is the lowest state found from nine collinear starts. The list's distances and energies, per Fe, are from rougher runs with fewer k-points, on the structure relaxed from parallel spins. With the two compared states relaxed and with the full k-points, the best other state of short period (spins opposed in none of the pairs at 3.89 Å, none at 6.14 Å and all at 7.31 Å) lies 49 meV per Fe higher. An order that turns over less often, as with two layers up and two down, or unevenly, as with one spin in four, lies closer to parallel spins, at +26 meV per Fe with the full k-points, but isn't counted as the best other state. The list leaves out further states, from +83 up."]}}